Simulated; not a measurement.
{"film": "amorphous GeSe₂", "guest": "Li", "method": "Plane-wave PAW DFT in our DFT code, at Γ, in fixed periodic cells with one added atom of the guest. Many starts were proposed by a learned potential, and r²SCAN found every structure here, with a cutoff of 330 eV, coarse grids and a held total spin. Energies are single points at those structures, with a free spin and the program's search for lower electronic states, in r²SCAN, r²SCAN+rVV10 and PBEsol at 570 eV, and in HSE06 and DD-PBE0 at 510 eV. (The cutoffs are smooth, and the program's warnings quote their upper ends, 10% higher.) Another method may prefer another site, spin or path than r²SCAN's. DD-PBE0 is PBE0 with 1/ε∞ of exact exchange, here 0.18. A full shell with a wide gap was tested for a magnetic state only in r²SCAN. There is no spin–orbit coupling, and no thermal or zero-point term. A cell's highest filled and lowest empty Kohn–Sham levels are given where they lie at the guest, shifted for its images, which can put them outside the gap.", "cells": "The film is modelled by 6 periodic cells, with no surface, which were chosen from 10 for a low energy and a wide gap. First a learned NEP potential quenched them from the melt at a median rate of about 0.5 K/ps under 0.3 GPa, and the learned PET-MAD-S 1.6 annealed those. r²SCAN, in an earlier build of our DFT code, then aged each by keeping whichever of over 100 local disturbances lowered it, and r²SCAN+rVV10 relaxed it to zero stress. This record uses 3 of them. ", "check_against_measurements": "We found no measured energy of solution or charge level to check these against. In As₂Se₃, cells with Cu, Ag or Au are stablest at −1 at mid-gap, while tracers of all three drift as about +1 in the real glass. In HSE06, +1 lies under 0.1 eV higher (4% of the gap or less). The guest's Bader charge is nearly the same at both, so the glass holds the two further electrons. Ten ions' bonds in silica, two silicate glasses and As₂Se₃ were a mean of 3.7% from those in X-ray absorption, and mostly too long, which missed our mark of 3%. The measured ions have compensating charges nearby, which these lack, and six are in a glass of another composition.", "known_errors": "Cells scatter by a median 0.14 eV, and in 10 trials another seed's first search moved the stablest energy by a mean of 0.15 eV (each about 6% of a typical one), and at worst by 0.65 eV. In cells four times as large, 9 energies at charge +1 moved by a mean of 0.02 eV (about 1%), 16 at +2 by 0.10 eV (2%), and 10 at higher charges by 0.25 eV (5%), and at worst by 0.53 eV. About a tenth of charged sites have a potential that is centred away from the guest, and can be further off. VASP's r²SCAN, at the same structures, differed from 21 energies of solution by a mean of 0.04 eV (1.5%). A search twice as hard found a site over 0.1 eV lower for 16 of 81 charges, and ended that much higher for 3. Real films have rarer and deeper sites, and other defects, than a few small cells do, and their density may differ.", "film_alone": {"atoms_in_a_cell": {"Ge": 34, "Se": 68}, "density_g_per_cm3": 4.15, "r²SCAN_permittivity_at_Γ_as_a_median_of_three_cells": {"static": 7.86, "optical": 5.7}, "flaws_summed_over_these_cells": {"Ge with 2 bonds": 5, "Ge with 3 bonds": 3, "Se with 3 bonds": 4, "Se with 1 bonds": 1}}, "definitions": "An energy of solution is that of moving one atom from its own crystal (bcc Li, relaxed in each semilocal method on a dense mesh), or from the vacuum, to the lowest site found in a cell. Any electrons go to or from the middle of that method's gap. A real contact sets another Fermi level, and each eV higher adds the charge × 1 eV, so a negative energy needn't mean that the metal dissolves. A charge is the whole cell's, and needn't be the guest's oxidation state. Its images are corrected by Kumagai and Oba's scheme. Charges from 0 to +1 were tried. A learned potential relaxed over 100 starts in a cell, in its voids and its bonds, and at each charge r²SCAN relaxed the lowest few and some others. The guest replaces no atom, so a slow reaction with the film could end lower. A charge has values only if r²SCAN leaves no loose electron, hole or spin in the film in at least half of the cells, though the film's own bonds may take up or give a pair of electrons. A level under 0 or over the gap lies in a band. Two of the film's atoms count as bonded up to 0.33 Å over their covalent radii's sum, unless both are Si, Ge, B or P and they share two or more N, O or C neighbours. A bond is listed as broken or made only if their distance also changes by over 0.5 Å, and a metal's contacts with metals, Si or Ge aren't listed.", "stablest_charge_at_mid-gap": {"r²SCAN": "+1", "r²SCAN+rVV10": "+1", "PBEsol": "+1", "HSE06": "+1", "DD-PBE0": "+1"}, "its_mean_energy_of_solution_eV": {"from_its_crystal": {"r²SCAN": -1.8, "r²SCAN+rVV10": -1.86, "PBEsol": -1.75}, "from_the_free_atom": {"r²SCAN": -3.38, "r²SCAN+rVV10": -3.48, "PBEsol": -3.43, "HSE06": -3.32, "DD-PBE0": -3.3}}, "references'_moments_μB": {"the_free_atom": 1.0}, "methods_agree_on": {"the_sign_from_its_crystal": true, "the_sign_from_the_free_atom": true}, "by_charge": {"+1": {"mean_from_its_crystal_eV": {"r²SCAN": -1.8, "r²SCAN+rVV10": -1.86, "PBEsol": -1.75}, "mean_from_the_free_atom_eV": {"r²SCAN": -3.38, "r²SCAN+rVV10": -3.48, "PBEsol": -3.43, "HSE06": -3.32, "DD-PBE0": -3.3}, "r²SCAN_lowest_sites": {"cell 1": {"from_its_crystal_eV": -1.73, "charge_correction_in_that_eV": 0.18, "film's_bonds_changed": "none", "neighbours_Å": "Se 2.49, Se 2.63, Se 2.75, Se 2.83, Se 2.91", "guest's_Bader_charge_e": 0.9, "cell's_moment_μB": 0, "atoms_within_3.6_Å_of_the_guest_xyz": "Se 1.03 2.10 0.85; Se 0.09 -2.53 -0.69; Se -2.60 0.19 0.90; Se 1.88 0.01 -2.12; Se 1.54 -1.05 2.24; Ge 2.04 -2.84 0.79"}, "cell 2": {"from_its_crystal_eV": -1.72, "charge_correction_in_that_eV": 0.17, "film's_bonds_changed": "none", "neighbours_Å": "Se 2.58, Se 2.61, Se 2.72, Se 2.96", "guest's_Bader_charge_e": 0.9, "cell's_moment_μB": 0, "atoms_within_3.6_Å_of_the_guest_xyz": "Se -1.29 -2.20 -0.40; Se -1.50 1.60 1.40; Se 1.59 -1.03 1.95; Se 1.03 1.25 -2.47"}, "cell 3": {"from_its_crystal_eV": -1.95, "charge_correction_in_that_eV": 0.17, "film's_bonds_changed": "none", "neighbours_Å": "Se 2.52, Se 2.53, Se 2.57, Se 2.61, Ge 2.84", "guest's_Bader_charge_e": 0.88, "cell's_moment_μB": 0, "highest_filled_level": {"share_on_the_guest": 0.01}, "atoms_within_3.6_Å_of_the_guest_xyz": "Se 1.14 1.80 -1.34; Se 0.61 -2.10 -1.27; Se -2.41 -0.17 0.86; Se 1.31 0.18 2.25; Ge 2.50 1.28 0.36; Ge -1.61 -2.31 -2.06; Se -3.16 -0.62 -1.33; Ge -2.53 2.27 0.86"}}}}, "charges_with_no_value": {"0": "In r²SCAN a hole lies in the film, or in a new bond between its anions, in most or all of the cells."}, "doubts": ["Some of these results are doubtful; see the notes after them."], "notes_on_the_results": {"doubts": ["The search found the cell lower at mid-gap at charge 0, which has no value.", "At charge +1 in cell 1, the guest binds to or undoes a flaw of the cell's own (Ge with 2 bonds), which may hold some of the charge, and may be rarer in a real film.", "At charge +1 in cell 1, the film ends 0.15 eV lower in r²SCAN once the guest is taken out again, and that gain isn't counted.", "At charge +1 in cell 3, the guest binds to or undoes a flaw of the cell's own (Se with 1 bonds), which may hold some of the charge, and may be rarer in a real film."]}, "run_times": ["the guest's starting places, by geometry alone, 3 runs: 8 to 9 s each on 4 vCPUs (AMD EPYC 9755).", "relaxations with a learned potential, and not DFT, 12 runs (103 atoms): 5 to 20 s each on one shared H100.", "relaxations at each charge, in r²SCAN at the searches' cutoff, in our DFT code, 3 runs (103 atoms): 46 to 84 s each on one H100.", "single points in r²SCAN, then r²SCAN+rVV10, then PBEsol, with the search for lower states, in our DFT code, 6 runs (102 to 103 atoms): 239 to 464 s each on 8 vCPUs (AMD EPYC, AMD EPYC 9755).", "single points in HSE06, then DD-PBE0, with the search for lower states, in our DFT code, 3 runs (102 atoms): 45 to 49 s each on one H200.", "single points in HSE06, then DD-PBE0, with the search for lower states, in our DFT code, 3 runs (103 atoms): 51 to 62 s each on one H100.", "relaxations of the film with the guest taken out, in r²SCAN at the searches' cutoff, in our DFT code, 3 runs (102 atoms): 107 to 141 s each on 4 vCPUs (AMD EPYC 9755).", "single points in r²SCAN, with the search for lower states, in our DFT code (102 atoms): 143 s on 8 vCPUs (AMD EPYC 9755).", "the free atom in r²SCAN, in our DFT code (1 atoms): 29 s on 8 vCPUs (AMD EPYC).", "the free atom in r²SCAN+rVV10, in our DFT code (1 atoms): 35 s on 8 vCPUs (AMD EPYC).", "the free atom in PBEsol, in our DFT code (1 atoms): 17 s on 8 vCPUs (AMD EPYC).", "the free atom in HSE06, in our DFT code (1 atoms): 22 s on 8 vCPUs (AMD EPYC).", "the free atom in DD-PBE0, in our DFT code (1 atoms): 28 s on 8 vCPUs (AMD EPYC).", "the guest's own crystal, relaxed in r²SCAN, in our DFT code (1 atoms): 8 s on 8 vCPUs (AMD EPYC).", "the guest's own crystal, relaxed in r²SCAN+rVV10, in our DFT code (1 atoms): 10 s on 8 vCPUs (AMD EPYC).", "the guest's own crystal, relaxed in PBEsol, in our DFT code (1 atoms): 7 s on 8 vCPUs (AMD EPYC)."]}